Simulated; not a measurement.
{"formula": "NaNiF3", "space_group": "Cmcm", "property": "relaxed structure and formation energy", "method": {"name": "r²SCAN+U (U = 2.4 eV on Ni)", "program": "dft", "known_error": "On oxides and halides with a U in our tests, it missed measured formation enthalpies by 0.03 eV per atom and volumes by 1% on average. Its competing phases and elements may have used any of our builds. Put on one zero, their energies agreed within 0.13 meV per atom in nine of ten, but about one magnetic run in fifty ended in another state."}, "notes": ["A learned potential took the relaxation's first steps, and DFT finished it. No distortion of lower symmetry was looked for, except any that an order of spins or orbitals brings, so the crystal may be unstable against one.", "The hull is built from a list of measured and predicted phases of these elements, in the same method. Most of those were relaxed by a learned potential and then loosely by DFT, which in a few left the potential's cell as it was.", "The energies of the metals with a U, and of O₂, F₂ and Cl₂, each have a shift that is fitted to measured formation enthalpies.", "In our tests on fluorides of Cr and Co, the method favoured the metal's higher valence by about 0.2 eV per metal atom, which bears on the energy above the hull.", "A label such as F1 counts that element's sites, in the structure's order.", "The measured crystal that matches it was made under high pressure, and may be only metastable at normal pressure.", "The formation energy is relative to bcc Na, Ni's fitted energy and F₂'s fitted energy.", "A real form can lie above another if it is made at high pressure or temperature. DFT can also misrank two forms, as r²SCAN puts rutile above anatase, and hcp Co above bcc.", "In our tests on five chlorides and bromides, the gap in r²SCAN with a U was up to 1.5 eV too narrow. We have tested no fluoride, whose gap may be several eV too narrow.", "r²SCAN+U can choose the wrong magnetic order, or give one to a crystal that really has none."], "structure": {"cell": {"a": 3.007, "b": 9.968, "c": 7.353}, "sites": [["Na", "4c", 0, 0.2534, 0.25], ["Ni", "4a", 0, 0, 0], ["F", "4c", 0, 0.9233, 0.25], ["F", "8f", 0, 0.3707, 0.5586]], "relaxed_in": "r²SCAN+U (U = 2.4 eV on Ni)", "before_relaxation": {"source": "a measured one from the Crystallography Open Database", "space_group": "Cmcm", "cell": {"a": 3.029, "b": 10.053, "c": 7.394}, "sites": [["Na", "4c", 0, 0.254, 0.25], ["Ni", "4a", 0, 0, 0], ["F", "4c", 0, 0.9276, 0.25], ["F", "8f", 0, 0.3727, 0.5576]]}}, "values": {"formation_energy_eV_per_atom": -2.597, "energy_above_hull_meV_per_atom": 14, "band_gap_eV": 5.15, "gap_is_direct": false, "least_direct_gap_eV": 5.22, "density_g_per_cm3": 4.18, "volume_Å3_per_atom": 11.02, "magnetic_order": "antiferromagnetic", "kind_of_order_is_decided_in_this_method": true, "net_moment_μB_per_formula_unit": 0.0, "dimensions_of_bonding": 3, "is_polar": false, "nearest_neighbours_Å": {"Ni–F": 1.99, "Na–F": 2.26}, "neighbours": {"Na": "8 F (2 at 2.26, 4 at 2.40 and 2 at 2.55 Å)", "Ni": "6 F (2 at 1.99 and 4 at 2.03 Å) [NiF₆ octahedron, angles 84 to 96°]", "F1": "2 Ni at 1.99 Å (135° apart) and 2 Na at 2.26 Å", "F2": "2 Ni at 2.03 Å (96° apart) and 3 Na (2 at 2.40 and 1 at 2.55 Å)"}, "shortest_distances_of_other_pairs_Å": {"Na–Na": 3.01, "Ni–Ni": 3.01, "Na–Ni": 3.12}, "lowest_mixture_of_other_formulas": [{"formula": "Na2NiF4", "space_group": "Pbam", "share_of_atoms": 0.7, "formation_energy_eV_per_atom": -2.711, "structure_is_by_analogy": true}, {"formula": "NiF2", "space_group": "P4_2/mnm", "share_of_atoms": 0.3, "formation_energy_eV_per_atom": -2.309, "structure_is_from": "the Materials Project"}], "energy_above_that_mixture_meV_per_atom": -7}, "measured": ["Measured at an unlisted temperature: a = 3.029 Å, b = 10.053 Å and c = 7.394 Å (Lindsay-Scott et al., Journal of Applied Crystallography, 2014; COD 2300484). That crystal was made under high pressure. The relaxed volume is 2.1% smaller. In the measured cell, the relaxed fractional coordinates put every atom within 0.05 Å of its measured place.", "The measured magnetic order is antiferromagnetic, at low temperature (quoted by Jakymiw et al., Physics and Chemistry of Minerals, 2017).", "The measured Néel temperature is 22 K (quoted by Jakymiw et al., Physics and Chemistry of Minerals, 2017).", "A real order can be non-collinear, or repeat over a longer distance than any of the few arrangements that are calculated.", "Measured on NaNiF3 (phase not stated): saturation moment per atom 0.0118 μB (in a saturating field, 77 K, weak ferromagnetic moment of canted antiferromagnet).", "Measured: volume 11.26 Å³/atom (293 K, diffraction)."], "notes_on_the_results": {"notes": ["Through its 8 F, Na shares faces with 2 Na, edges with 4 Na and 6 Ni, and corners with 4 Ni. Through its 6 F, Ni shares edges with 6 Na and 2 Ni, and corners with 4 Na and 2 Ni (Ni–F–Ni 135°).", "The crystal lies 14 meV per atom above another structure of this formula, a measured one (COD 1546377) in space group Pnma. That structure has a formation energy of −2.610 eV per atom and 11.3 Å³ per atom, and is listed with 20 atoms in its primitive cell. On its own mesh of k-points, that structure's gap is 5.1 eV in r²SCAN+U (a full calculation may find another magnetic order, and a gap that differs by about 1 eV).", "The relaxed crystal is itself among the listed phases, one from the Materials Project, and the Materials Project or the COD lists a sample in its space group.", "Occupations of the d shells' natural orbitals, out of 1 for each spin, with U = 2.4 eV on Ni: Ni, majority 1.00 × 5 and minority 1.00 × 3, 0.11, 0.10.", "The band gap is indirect, from the zone-boundary point k = (0, 1, 0) to a point near k = (0.29, 1, 0.11). The least direct gap lies at Γ. Here k is in the reciprocal axes of the conventional cell."]}, "run_times": {"relaxation_and_ground_state": ["r²SCAN+U single point, 13 runs: from 10 s (10 atoms, 96 k-points, light settings) to 23 s (20 atoms, 48 k-points, spin-polarised, light settings) on 4 vCPUs (AMD EPYC), summing to 3.3 min.", "r²SCAN+U single point, 3 runs (spin-polarised): from 10 s (40 atoms, 36 k-points, light settings) to 17 s (10 atoms, 400 k-points) on 16 vCPUs (AMD EPYC), summing to 39 s.", "r²SCAN+U relaxation (10 atoms, 96 k-points, spin-polarised, 6 steps): 20 s on 4 vCPUs (AMD EPYC).", "r²SCAN+U single point with band energies, 2 runs (10 atoms, 400 k-points, spin-polarised): 17 s (bands at 44 k-points) and 19 s (bands at 157 k-points) on 16 vCPUs (AMD EPYC).", "Together these used 35 vCPU-minutes."]}}